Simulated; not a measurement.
{"formula": "CaNi2P2", "space_group": "I4/mmm", "property": "barrier to an atom's migration", "of": {"atom": "Ca", "mechanism": "vacancy", "path": "the easiest"}, "method": {"name": "r²SCAN in a supercell, on paths from nudged elastic bands in the learned potential PET-MAD", "program": "The DFT code, with UPET 0.3.1 and ASE 3.30 for the paths", "known_error": ""}, "notes": ["The barrier is the least energy, above the lowest form of one isolated vacancy, at which the hops that were found join into an endless path. The energy to make the vacancy, its binding to other defects, and zero-point motion are left out.", "The supercell has 45 atoms and repeats every 9.3 Å, with the crystal's lattice held. The vacancy is neutral, since the crystal is a metal.", "The potential's own figures and the size corrections come from structures that the learned potential PET-MAD relaxed and DFT didn't. The potential was trained on r²SCAN.", "Each energy has its own size correction, for the strain between the defect and its periodic copies, which the potential finds in a cell of 270 atoms.", "Fixed settings of the search for hops, unless a run says otherwise: BFGS relaxes the defect's forms to 0.015 eV/Å or for 150 steps, whichever comes first. Each hop is first relaxed halfway along, in up to 5 of the roomiest ways past the atoms in between. Only hops that may bear on a barrier, and a few more, get a band, by one of those ways. Another way gets one only if its middle lies below that band's top, so a lower way can be missed. A band starts with 5 to 9 images between its ends, and has springs of 1 eV/Å² and the improved tangent. FIRE moves it to 0.3 eV/Å or for 25 steps, and then, with its top image climbing and looser limits for the others, to 0.04 eV/Å or for 80 steps. A band that passes a resting place is split there. A top image that hasn't settled is then moved on its own, by BFGS. A hop is given up if its ends relax to other places, if over 0.12 eV/Å is left on its top image, or if an atom jumps over 2.2 Å between images. In a larger cell BFGS relaxes each form and saddle to 0.01 eV/Å or for 110 steps, with a saddle kept from moving along its unstable mode, or along its band if none is found. It counts as lost there if its fastest atom's distance to one of its 4 nearest neighbours changes by over 0.3 Å. Any band still running 120 minutes into the search is stopped, and so is any relaxation at 180 minutes.", "Fixed settings of the denser bands in PET-MAD: up to 12 hops that still have no saddle, and may decide the easiest path or the barrier that was asked for, get such bands from two starts, and keep the lower. Those have 7 to 35 images between their ends, whatever number the run has set, and springs of 5 eV/Å². FIRE moves them whole for up to 250 steps, and only then do their top images climb, by BFGS. They are given up 220 minutes into the search, and in this potential the search's other two limits on time are 180 minutes longer than usual.", "Fixed settings of DFT's correction of a hop: it takes up to 10 quasi-Newton steps, which start from the potential's force constants and move no atom over 0.2 Å. They end once the next is predicted to change the energy by under 0.02 eV, or 0.06 after the last that is allowed, and that change is added. A saddle whose first forces reach 0.15 eV/Å (rms) is also tested by a step off it, if any step is left."], "caution": "Some of these results are doubtful; see the notes after them.", "values": {"barrier_eV": 3.3, "path_crosses_the_crystal": "in the ab plane", "hops_calculated_in_DFT": [{"between": "two Ca sites", "length_Å": 3.89, "direction": "along a", "saddle_above_the_lowest_form_eV": 3.3}], "neighbours_of_the_moving_atom": {"at_the_limiting_saddle": "2 Ni at 2.62 Å and 4 P at 2.64 Å", "nearest_other_atom_there": "Ni at 3.66 Å", "nearest_Ni_there_had_they_not_moved": "2.33 Å", "nearest_Ni_when_it_is_on_its_lattice_site": "8 at 3.03 Å"}, "size_correction_in_the_barrier_eV": 0.0, "by_the_learned_potential_alone": {"barrier_eV": 3.3, "energies_along_the_limiting_hop_without_size_correction_eV": [0.0, 0.61, 1.77, 2.85, 3.31, 2.93, 1.84, 0.61, 0.0], "limiting_hop_bows_by_Å": 0.0}}, "structure": {"cell": {"a": 3.891, "c": 9.31}, "sites": [["Ca", "2a", 0, 0, 0], ["Ni", "4d", 0, 0.5, 0.25], ["P", "4e", 0, 0, 0.3751]], "relaxed_in": "r²SCAN", "starting_structure": "a calculated one from the Materials Project"}, "ground_state": {"method": "r²SCAN", "program": "dft", "energy_above_hull_meV_per_atom": 0, "magnetic_order": "none"}, "notes_on_the_results": {"notes": ["For the vacancy, DFT's energy is that of a structure which the potential relaxed and DFT didn't, since DFT's forces on it were already small. Only hops between Ca's own sites were tried, though in an alloy a path through another element's may be lower.", "On the potential's vacancy and saddle, r²SCAN found forces of 0.10 eV/Å (rms). Relaxing the saddle in r²SCAN moved atoms by up to 0.05 Å. That took 1 step for the saddle.", "No barrier is given for all three directions, since the search in the learned potential found no path in all three directions among the hops of up to 6.3 Å that it screened. It dropped 2 of those, for lying over about 5 eV halfway or for sliding to another resting place. Longer hops weren't tried.", "The potential's own barrier is rough, as any over 3 eV is, since a potential learns few cells that are so squeezed.", "In the supercell the potential has 3.31 eV for the saddle that limits its own easiest path, and on the same structures, with no atom moved, a second potential, PET-OMat, has 3.77 eV.", "The search follows a limited number of forms and hops, and can miss a lower path. Of 3 candidate hops, 1 was followed to a saddle."]}, "run_times": {"this_property": ["The learned potential PET-MAD, relaxations and nudged elastic bands for a vacancy's hops, then single points of the smaller cell in PET-OMat (44 atoms, at least 1 path, minima and saddles relaxed again with 269 atoms): 72 s on 16 vCPUs (AMD EPYC).", "The learned potential PET-MAD, finite-difference Hessian to precondition DFT's steps, 2 runs (44 atoms): 28 to 30 s each on 4 vCPUs (Intel Xeon).", "r²SCAN single point, 3 runs (44 atoms, 96 k-points): 28 to 53 s each on 16 vCPUs (Intel Xeon), summing to 1.9 min.", "Together these used 54 vCPU-minutes."]}}